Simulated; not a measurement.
{"property": "capture of carriers at a defect's level", "host": "wurtzite GaN", "formula": "GaN", "space_group": "P6_3mc", "defect": "As on a site of N next to Li on a site of Ga", "symbol": "As_N–Li_Ga", "level": "(+2/+1)", "method": "Every value is calculated by DFT, and not measured, in our plane-wave PAW DFT code. Each is under its method's name: the screened hybrid HSE06; DD-r²SCAN, which is r²SCAN with a share of 1/ε∞ = 0.184 of unscreened exact exchange; the middle-range hybrid HISS; or plain r²SCAN, whose gap is too narrow. The cell has 156 sites, on r²SCAN's lattice, with one mean-value k-point and smooth cutoffs centred on 480 eV (HSE06 and HISS) and 510 eV (DD-r²SCAN and r²SCAN). Each charge's start came from a search of many sites, shapes and spins in r²SCAN and HSE06, on an earlier build. HSE06 relaxed those starts. To find two states that a downhill path joins, one charge's structure is then given the other charge and relaxed. Each method relaxed both states at those spins, and followed each along the line through the minima, with closed shells kept unpolarised. Lower electronic states were searched for at both minima's structures, and not at the other points. The points take a looser SCF tolerance than the default, which moved a test's energy by under 0.2 meV. Where the carrier leaves its orbital on the defect, the difference of the two curves is extended as a straight line. Levels have Kumagai and Oba's correction (Phys. Rev. B 89, 195205), and count from that method's own band edges. The ions beyond the cell are added, as a second vibration that a point charge displaces, to the relaxation energies, Huang–Rhys factors, light, barriers and cross-sections. Cross-sections follow Alkauskas, Yan and Van de Walle (Phys. Rev. B 90, 075202), on each method's anharmonic curves. All take HSE06's electron–phonon coupling with the bands within 26 meV of the edge, uncorrected for the cell's charge, and a point charge's Sommerfeld factor at HSE06's harmonic mean mass. That analysis is by our own code. There is no spin–orbit coupling, dispersion term, vibrational entropy or narrowing of the gap by vibrations.", "lab_check": {"result": "This kind missed most of the marks that were set before it was compared with measurements. Only its levels passed. The figures are HSE06's, mostly for Si, Ge and GaN, and no gate oxide or silicon nitride was checked.", "levels": "Passed in HSE06 and DD-r²SCAN, and missed in the other two. 55 of 57 were found, and missed by 0.13 eV on average (10% of the gap), and by up to 0.67. DD-r²SCAN's missed by 0.13, HISS's by 0.18 and r²SCAN's by 0.28. Differences within a host missed by 0.14 eV, which is 90% of their mean size, though those over 0.2 eV had the right sign in 93% of pairs. The only three in oxides (Ga₂O₃ and ZnO) were all about 0.4 eV too shallow (34 to 71% of their depth). HSE06's gaps of GaN and AlN are 8% too narrow, and the other hybrids' 5 to 16% too wide. Oxides' gaps may be further off.", "relaxation_energies": "Missed. 20 were too large by 0.17 eV on average (53% of the measured mean), as an offset and not a factor, and the other hybrids' were larger still. In GaN about 0.07 eV of that comes from how the measured ones are defined. Changes within a host were good to 28%, and those over 0.1 eV had the right sign in 96% of pairs. Ten phonon energies were 37% too low, largely as they leave out the ions beyond the cell.", "light": "Missed. All 16 energies were too low, by 0.45 eV on average (17%; DD-r²SCAN's missed by 12% and HISS's by 11%) and by up to 1.3 in ZnO, though changes over 0.2 eV within a host all had the right sign. Ten widths in GaN were within 11% on average, but their order was unreliable.", "cross_sections": "Missed badly. 30 of 44 got a value. The 16 that release under three times their relaxation energy were off by a median factor of 10, and by up to 10⁵. The other 14 were off by a median factor of about 6,000, and by up to 10¹⁰ or more, nearly all too low, as were all 7 at attractive centres.", "barriers": "Missed. The cross-sections' own had a value for only 11, which missed by 0.02 eV on average, or as much as their size. Of the 16 classical barriers on the curves, 8 were under 0.1 eV, and the rest were 0.12 to 2.3 eV. So a high barrier or a small cross-section here doesn't show that the real capture is slow."}, "known_error": "A random sample, of 69 levels of 25 defects, was repeated in HSE06 in a cell about twice as large, at one k-point. In gaps over 2 eV the levels moved by 0.3% of the gap on average, the relaxation energies by 1.5% of their mean and the barriers by 5% of theirs. In narrower gaps those were 1.3%, 7% and 27%, the last mostly in a few cases. Cross-sections typically moved under twofold, but at worst by over 10⁵ (in Ge). By the later, fuller set of those repeats, about one in nine distances between the minima, and one in seven Huang–Rhys factors, moved by 10% or more. Searching 26 crossings in all coordinates changed their barriers by about 20% of their mean, and lowered 5 by over 0.1 eV. In a small cell, VASP's HSE06 repeated 172 sums of the two relaxation energies to 0.3% of their mean in the wider gaps, and to 0.5% in the narrower. In one more it ended in another electronic state, and was 55% higher. A barrier that rests on an extended curve is rough. Searching 61 defects again, with three times the random moves, found a lower state at 7 of their 183 stable charges (4%).", "definitions": "Q is the mass-weighted distance along the straight line from the higher charge's minimum (x = 0) to the lower's (x = 1). A charge's relaxation energy is its energy at the other's structure above its own minimum. Its phonon energy is from the cell's curvature along Q about that minimum, and its Huang–Rhys factor counts the phonons in its relaxation. A barrier on the curves is the least classical energy at which the two states meet, with the carrier at its band's edge. Tunnelling or a crossing off the line can make a real activation energy far lower, and a repulsive centre's field adds to it. Marcus's is (released − λ)²/4λ, for the mean relaxation energy λ, where the two are within twofold. A capture is inverted if it releases more than the final charge's relaxation energy. Light's energies are vertical ones, between the level and that band's edge. They're given where they lie in the gap and both charges keep the carrier on the defect, and don't show that it glows. A width is at half height, for a Gaussian. It takes one vibration along the line for all those in the cell, and so is narrower than they would give wherever soft and stiff ones both take part. A cross-section is for direct capture by many phonons alone, into one final structure, and is the coefficient over √(3kT/m), with the density-of-states mass. It leaves out capture through excited or hydrogen-like states, other vibrations, Auger capture and light, so a real one can be far larger. The carrier is taken to be in its band, though many oxides trap holes by themselves. A host's atom between the sites, with an empty site beside it, has sometimes just swung aside by about 1 Å, with its bonds whole. A small v is a vacancy.", "notes_with_values_in_HSE06_unless_they_name_another_method": ["Some of these results are doubtful; see the notes after them."], "band_gap_eV": {"HSE06": 3.21, "DD-r²SCAN": 3.69, "HISS": 4.06, "r²SCAN": 2.36}, "level_above_valence_band_eV": {"HSE06": 1.45, "DD-r²SCAN": 1.55, "HISS": 1.8, "r²SCAN": 0.73}, "distance_between_the_minima_u½Å": {"HSE06": 5.32, "DD-r²SCAN": 5.52, "HISS": 6.11, "r²SCAN": 5.19}, "longest_move_of_an_atom_Å": {"HSE06": 0.5, "DD-r²SCAN": 0.53, "HISS": 0.59, "r²SCAN": 0.49}, "part_of_each_relaxation_energy_from_ions_beyond_the_cell_eV": 0.14, "states": [{"charge": 2, "net_spin_μB": 0, "structure_in_HSE06": "One As lies 0.80 Å from a 4-fold site of Ga, with 2 N at 1.97 to 1.98 Å, 1 Li at 2.32 Å and 1 Ga at 2.49 Å. One Li lies between the sites, with 5 N at 1.96 to 2.53 Å, 3 Ga at 2.25 to 2.49 Å and 1 As at 2.32 Å. A 4-fold site of N is empty, 1.29 Å from the As and 3.50 Å from the Li. Those two atoms are 2.32 Å apart.", "relaxation_energy_eV": {"HSE06": 1.26, "DD-r²SCAN": 1.26, "HISS": 1.51, "r²SCAN": 0.98}, "phonon_energy_meV": {"HSE06": 32, "DD-r²SCAN": 32, "HISS": 34, "r²SCAN": 30}, "Huang_Rhys_factor": {"HSE06": 36.0, "DD-r²SCAN": 36.0, "HISS": 42.0, "r²SCAN": 29.0}}, {"charge": 1, "net_spin_μB": 1, "structure_in_HSE06": "One As lies 0.92 Å from a 4-fold site of N, with 1 N at 2.00 Å, 1 Li at 2.32 Å and 2 Ga at 2.41 to 2.45 Å. One Li lies between the sites, with 3 N at 1.89 to 2.06 Å, 1 As at 2.32 Å and 3 Ga at 2.41 to 2.57 Å. A 4-fold site of Ga is empty, 1.15 Å from the As and 1.18 Å from the Li. Those two atoms are 2.32 Å apart.", "relaxation_energy_eV": {"HSE06": 1.25, "DD-r²SCAN": 1.37, "HISS": 1.49, "r²SCAN": 1.25}, "phonon_energy_meV": {"HSE06": 22, "DD-r²SCAN": 23, "HISS": 24, "r²SCAN": 22}, "Huang_Rhys_factor": {"HSE06": 51.0, "DD-r²SCAN": 56.0, "HISS": 59.0, "r²SCAN": 51.0}}], "electron_capture": {"reaction": "As_N–Li_Ga(+2) + e⁻ → As_N–Li_Ga(+1)", "centre": "attractive", "energy_released_eV": {"HSE06": 1.76, "DD-r²SCAN": 2.14, "HISS": 2.26, "r²SCAN": 1.64}, "barrier_rests_on_an_extended_curve_in": "HSE06, DD-r²SCAN, HISS and r²SCAN", "barrier_on_the_curves_eV": {"HSE06": 0.06, "r²SCAN": 0.04}, "Marcus's_barrier_eV": {"HSE06": 0.05, "DD-r²SCAN": 0.13, "HISS": 0.1, "r²SCAN": 0.06}, "emitted_light_eV": {"HSE06": 0.52, "DD-r²SCAN": 0.77, "HISS": 0.78, "r²SCAN": 0.39}, "absorbed_light_that_frees_the_carrier_eV": {"HSE06": 3.03, "DD-r²SCAN": 3.4, "HISS": 3.77}, "doubts_on_the_cross_section": "The coupling along the line is very weak, as it is where symmetry forbids it, so other vibrations, or a band just past the edge, may carry the capture. An attractive centre often captures much faster through its hydrogen-like states.", "direct_multiphonon_cross_section_at_300_K_cm²": {"HSE06": 9.8e-16, "DD-r²SCAN": 1.2e-16, "HISS": 2.5e-16, "r²SCAN": 1.5e-15}, "its_range_among_the_hybrids_in_decades": 0.9, "in_HSE06": {"coupling_eV_per_u½Å": 0.0031, "coupling_taken_at": "As_N–Li_Ga(+1)", "Sommerfeld_factor_at_300_K": 15.0, "coefficient_at_300_K_cm³_per_s": 2.5e-08, "cross_section_cm²": {"150 K": 1.4e-15, "450 K": 8.3e-16}, "its_activation_energy_near_300_K_eV": -0.01}}, "hole_capture": {"reaction": "As_N–Li_Ga(+1) + h⁺ → As_N–Li_Ga(+2)", "centre": "repulsive", "energy_released_eV": {"HSE06": 1.45, "DD-r²SCAN": 1.55, "HISS": 1.8, "r²SCAN": 0.73}, "barrier_on_the_curves_eV": {"HSE06": 0.02, "DD-r²SCAN": 0.06, "HISS": 0.07, "r²SCAN": 0.04}, "Marcus's_barrier_eV": {"HSE06": 0.01, "DD-r²SCAN": 0.01, "HISS": 0.01, "r²SCAN": 0.03}, "emitted_light_eV": {"HSE06": 0.18, "DD-r²SCAN": 0.29, "HISS": 0.28}, "absorbed_light_that_frees_the_carrier_eV": {"HSE06": 2.7, "DD-r²SCAN": 2.92, "HISS": 3.28, "r²SCAN": 1.97}, "no_cross_section": "No usable electron–phonon coupling was obtained."}, "agreement_between_methods": {"the_level_lies": {"in the gap's lower half": "HSE06, DD-r²SCAN, HISS and r²SCAN"}, "the_lower_barrier_on_the_curves_is": {"neither, within 0.05 eV or both too high": "HSE06 and r²SCAN", "the hole's": "DD-r²SCAN and HISS"}, "the_electron's_capture_is": {"inverted": "HSE06, DD-r²SCAN, HISS and r²SCAN"}, "the_hole's_capture_is": {"inverted": "HSE06, DD-r²SCAN and HISS", "not inverted": "r²SCAN"}, "range_of_λ_among_the_hybrids_as_percent_of_its_mean": 18}, "atoms_in_HSE06": {"orbital_that_takes_the_carrier": "By Löwdin's projections at x = 0.4 and one k-point, which can make like atoms differ, it has 33% on As1 (mostly p), 18% on N1 (mostly p) and 14% on Ga4 (mostly p), and 4% on the half of the atoms that is furthest from the defect.", "bonds_and_near_distances_that_change_most_Å_from_+2_to_+1": ["N1–As1 1.982 → 2.765", "Ga4–As1 3.104 → 2.454", "N4–Li1 2.289 → 2.632", "N1–Ga6 2.110 → 1.931", "Ga3–Li1 2.248 → 2.411", "Ga5–Li1 2.366 → 2.513"], "columns": "atom | place at x = 0, in Å from the defect's middle | move to x = 1, in Å | moments at x = 0 and 1, in μB | Bader charges likewise", "nearest_atoms": ["As1 | -0.17 -0.41 -0.03 | -0.21 -0.12 -0.44 | 0.00 0.38 | 0.45 -0.04", "Li1 | 1.45 1.11 0.64 | -0.30 -0.22 -0.10 | 0.00 0.01 | 0.86 0.85", "N1 | 0.24 0.12 1.84 | 0.07 0.10 0.26 | 0.00 0.15 | -1.61 -1.66", "N2 | 1.70 -0.71 -0.57 | -0.10 -0.02 -0.07 | 0.00 0.01 | -1.59 -1.56", "N3 | 0.40 2.24 -0.61 | -0.04 -0.06 -0.03 | 0.00 0.08 | -1.70 -1.69", "Ga1 | -1.15 -2.69 0.16 | -0.05 -0.03 -0.01 | 0.00 0.03 | 1.46 1.48", "Ga2 | -3.03 0.40 0.09 | -0.03 -0.01 0.04 | 0.00 0.04 | 1.56 1.57", "Ga3 | 1.94 3.19 -0.06 | -0.03 -0.08 0.04 | 0.00 0.01 | 1.65 1.65", "N4 | 1.89 2.95 1.93 | 0.01 0.03 0.03 | 0.00 0.00 | -1.71 -1.70", "Ga4 | -1.27 -0.65 -2.92 | 0.07 0.01 0.14 | 0.00 0.06 | 1.59 1.49", "Ga5 | 3.54 0.23 -0.01 | -0.02 0.03 0.03 | 0.00 0.01 | 1.64 1.63", "Ga6 | 0.26 2.09 2.60 | 0.03 -0.02 0.07 | 0.00 0.01 | 1.66 1.67"]}, "curves_in_HSE06": {"columns": "x | Q in u½Å | the cell's energy in eV above its own minimum, of As_N–Li_Ga(+2) | of As_N–Li_Ga(+1). Brackets mark a point that the curve leaves out, as one charge's electrons are changing their state there or before it, and a dash one that wasn't obtained.", "points": ["-0.59 | -3.14 | 2.680 | (4.203)", "-0.48 | -2.54 | 1.465 | (2.919)", "-0.35 | -1.85 | 0.640 | (2.007)", "-0.24 | -1.30 | 0.274 | (1.568)", "0.00 | 0.00 | 0.000 | (1.105)", "0.20 | 1.06 | 0.106 | 0.767", "0.40 | 2.13 | 0.340 | 0.438", "0.60 | 3.19 | 0.613 | 0.201", "0.80 | 4.26 | 0.873 | 0.054", "1.00 | 5.32 | 1.121 | 0.000", "1.33 | 7.09 | 1.724 | 0.247", "1.49 | 7.95 | 2.251 | 0.649", "1.67 | 8.90 | 3.163 | 1.451", "1.84 | 9.79 | 4.450 | 2.662"]}, "host_crystal": {"primitive_cell_Å": ["3.1839 0.0000 0.0000", "-1.5920 2.7574 0.0000", "0.0000 0.0000 5.1846"], "supercell_matrix": [[3, -1, 1], [-2, -3, 2], [1, -2, -2]], "nearest_image_Å": 12.6, "means_over_directions_in_r²SCAN": {"optical_permittivity": 5.43, "static_permittivity": 9.95, "mean_longitudinal_optical_phonon_meV": 91}, "masses_of_one_band_and_valley_in_HSE06": {"electron": {"density_of_states": 0.2, "harmonic_mean": 0.2}, "hole": {"density_of_states": 1.4, "harmonic_mean": 0.51}}}, "notes_on_the_results": {"notes_with_values_in_HSE06_unless_they_name_another_method": ["In As_N–Li_Ga(+2), Li has left its site.", "The search for starts, in HSE06 or r²SCAN, met a state well under its own lowest As_N–Li_Ga(+2), at this charge or another, in which the host had rearranged further or another defect had formed. That state wasn't taken as a start.", "At the other charge's structure As_N–Li_Ga(+2) has a lower electronic state than the one whose values are given: by 0.08 eV in HSE06 (net spin 0 μB), 0.14 eV in DD-r²SCAN (net spin 0 μB), 0.12 eV in HISS (net spin 0 μB) and 0.07 eV in r²SCAN (net spin 0 μB).", "In As_N–Li_Ga(+2) an atom has taken another's site.", "In As_N–Li_Ga(+1), Li has left its site.", "The search for starts, in HSE06 or r²SCAN, met a state well under its own lowest As_N–Li_Ga(+1), at this charge or another, in which the host had rearranged further or another defect had formed. That state wasn't taken as a start.", "When the search's As_N–Li_Ga(+2), which is 0.52 eV above the lowest, was given an electron, it relaxed to a state 0.18 eV above the lowest As_N–Li_Ga(+1).", "In HSE06, DD-r²SCAN, HISS and r²SCAN the carrier changes its orbital on the defect between the minima. The curves keep to one orbital, so barriers beyond that change are less sure."]}, "run_times": ["HSE06 relaxation and search for lower electronic states in our DFT code, 4 runs (156 atoms): 24 to 35 s each on one H100.", "HSE06 in our DFT code: both charges' relaxations, the points of both curves, and the searches for lower electronic states (156 atoms): 240 s on one H100.", "HSE06 relaxation of the perfect supercell, and band edges in the primitive cell, in our DFT code (156 atoms): 19 s on one H200.", "HSE06 electron–phonon couplings with the band edges in our DFT code (156 atoms): 134 s on one H100.", "DD-r²SCAN in our DFT code: both charges' relaxations, the points of both curves, and the searches for lower electronic states (156 atoms): 301 s on one H100.", "DD-r²SCAN relaxation of the perfect supercell, and band edges in the primitive cell, in our DFT code (156 atoms): 17 s on one H200.", "HISS in our DFT code: both charges' relaxations, the points of both curves, and the searches for lower electronic states (156 atoms): 302 s on one H100.", "HISS relaxation of the perfect supercell, and band edges in the primitive cell, in our DFT code (156 atoms): 28 s on one H200.", "r²SCAN in our DFT code: both charges' relaxations, the points of both curves, and the searches for lower electronic states (156 atoms): 1,101 s on 32 vCPUs (Intel Xeon 6975P-C).", "r²SCAN relaxation of the perfect supercell, and band edges in the primitive cell, in our DFT code (156 atoms): 12 s on one H200."]}